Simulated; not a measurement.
{"formula": "Zn2TeS", "space_group": "Cm", "property": "point defect", "of": {"defect": "N on S's site", "site": ["S", "2a", 0.1784, 0, 0.0482]}, "method": {"name": "HSE06 supercell at one k-point, with the atoms held where r²SCAN left them after a search in PBEsol, and corrected for its size", "program": "VASP 6.6.1, with our DFT code for the band gap and the permittivities, and pydefect 0.10.1 for the correction"}, "notes": ["Charges from +1 to −1 were calculated, in a supercell of 48 atoms whose images lie 10.7 Å apart. There, at one mean-value k-point, away from Γ, VASP relaxed eleven defect structures with PBEsol, and then, with r²SCAN, the best at each charge that the defect held. A relaxation stops, often at its first step in the second functional, once it is predicted to gain under 4 meV more in the first or 8 meV in the second, and that gain is counted. One that runs out of steps may have up to 50 meV left. The size correction (after Kumagai and Oba) uses a static permittivity of 9.8 to 10.2 by axis. Of two sites it is on the one that is lowest at a charge of −1, by 0.01 eV in PBEsol. Its other charges were started only there, and on another site its levels may differ.", "Only the nearest neighbours are listed, so longer bonds may be left out.", "A shallow level's depth isn't the hybrid's own, since the model takes its mass and permittivity from the study in r²SCAN.", "The remaining notes are on the crystal's structure and ground state.", "The gap in r²SCAN is typically 20 to 30% too narrow, by our tests."], "caution": "Some of these results are doubtful; see the notes after them.", "structure": {"cell": {"a": 13.464, "b": 4.078, "c": 7.037, "beta": 100.39}, "sites": [["Zn", "2a", 0, 0, 0], ["Zn", "2a", 0.2278, 0, 0.748], ["Zn", "2a", 0.4718, 0, 0.4433], ["Zn", "2a", 0.7437, 0, 0.2031], ["Te", "2a", 0.4256, 0, 0.7915], ["Te", "2a", 0.6692, 0, 0.5256], ["S", "2a", 0.1784, 0, 0.0482], ["S", "2a", 0.921, 0, 0.275]], "relaxed_in": "r²SCAN", "starting_structure": "a calculated one from the Alexandria database"}, "values": {"host_band_gap_eV": 2.1, "stable_charges": [0, -1], "transition_levels": [{"charges": "0/-1", "above_valence_band_eV": 0.05, "below_conduction_band_eV": 2.06, "kind": "shallow acceptor"}]}, "ground_state": {"method": "r²SCAN", "program": "our DFT code", "energy_above_hull_meV_per_atom": 50, "magnetic_order": "none"}, "notes_on_the_results": {"notes": ["VASP then ran HSE06 on two of the defect's structures and on the perfect cell, with the atoms held. Those are the states that were stable in r²SCAN or might become so, and the hybrid hasn't tested any other charge. The valence-band top is the perfect cell's highest level, moved by r²SCAN's step from its k-point to the true top, and the gap of 2.1 eV is HSE06's by our DFT code. These values leave out spin–orbit coupling, which narrows the ground state's gap by 0.10 eV.", "As the Fermi level rises through the gap, the defect's charge goes from 0 to −1. (0/−1) is shallow: no deeper state of its hole was found, and a hydrogen-like model with a calculated band mass of 0.34 free-electron masses binds it by roughly 0.046 eV. No positive state was found to be stable in the gap.", "Counting from the valence-band top, the study from r²SCAN's energies, in the same gap, has (0/−1) shallow, about 0.046 eV from the valence-band top by a hydrogen-like model.", "At a charge of −1, it has 4 Zn at 1.96 to 1.99 Å, where S had 4 Zn at 2.33 to 2.40 Å.", "In HSE06 some of the charge is in a band at a charge of 0, so that state is left out.", "These further numbers aren't settled. A state at a charge of 0 isn't counted, since some of the charge is in a band. If it is counted, then by HSE06's own states, at 0 and −1, (0/−1) lies 0.09 eV inside the valence band. The energy of so spread a hole depends on the cell. At its one k-point, the perfect crystal's highest filled level lies 0.42 eV below the valence-band top, and the hole gains up to 0.11 eV by exchange with itself."], "on_the_method": {"known_error": "Only two deep acceptors' levels were checked, which were 0.06 and 0.13 eV deeper than measured."}}, "run_times": {"this_property": ["Our DFT code, r²SCAN single point (8 atoms, 60 k-points): 5 s on 4 vCPUs (Intel Xeon 6975P-C).", "Our DFT code, HSE06 single point with band energies (8 atoms, 64 k-points, bands at 1 k-point): 79 s on 16 vCPUs (AMD EPYC).", "Our DFT code, r²SCAN single point with band energies (8 atoms, 96 k-points, bands at 4 k-points): 18 s on 4 vCPUs (Intel Xeon Platinum 8488C).", "Our DFT code, r²SCAN DFPT Γ-point phonons, permittivity and Born charges with their ground state (8 atoms, 80 k-points, 640-point k-mesh for the density and further k-points of its own for the field's response): 95 s on 16 vCPUs (AMD EPYC).", "pydefect, finite-size charge corrections, 11 runs: 2 to 3 s each on 4 vCPUs (AMD EPYC), summing to 24 s.", "Its runs, timed or not, include those on the perfect crystal, and the semilocal search for the defect's structures."]}}